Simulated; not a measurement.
{"formula": "Hf4Ta2Zn3C3", "space_group": "C2/c", "property": "plasma frequency and Fermi velocity", "method": {"name": "r²SCAN", "program": "The DFT code and BoltzTraP2 26.3.1", "known_error": "In our tests on 28 metals, its plasma frequencies missed the measured ones by 13% in the median and were mostly too high, most of all in the magnets Fe and FeSn, at 1.7 and 2.6 times the measured."}, "notes": ["BoltzTraP2 interpolated the bands from 1214 irreducible k-points. The sums over the Fermi surface are at 300 K, without spin–orbit coupling. The plasma frequency is Drude's, unscreened. All electrons are taken to have one mean free path λ, which isn't calculated. Correlations that make electrons heavier are left out."], "values": {"plasma_frequency_eV": 2.99, "rms_fermi_velocity_1e5_m_per_s": 3.96, "resistivity_times_mean_free_path_1e-16_ohm_m2": 22.9, "lowest_plasma_frequency_eV": 2.15, "highest_plasma_frequency_eV": 3.43, "resistivity_times_mean_free_path_along_best_axis_1e-16_ohm_m2": 17.9, "resistivity_times_mean_free_path_along_worst_axis_1e-16_ohm_m2": 40.4}, "structure": {"cell": {"a": 9.675, "b": 5.583, "c": 14.135, "beta": 103.49}, "sites": [["Hf", "8f", 0.1158, 0.0787, 0.0951], ["Hf", "8f", 0.2152, 0.0859, 0.4049], ["Ta", "8f", 0.0582, 0.4147, 0.9204], ["Zn", "4e", 0, 0.8588, 0.25], ["Zn", "8f", 0.1375, 0.4458, 0.2492], ["C", "4c", 0.25, 0.25, 0], ["C", "8f", 0.0832, 0.2505, 0.5]], "relaxed_in": "r²SCAN", "starting_structure": "a calculated one from the Open Quantum Materials Database"}, "ground_state": {"method": "r²SCAN", "program": "dft", "energy_above_hull_meV_per_atom": 67, "magnetic_order": "none"}, "notes_on_the_results": {"notes": ["The plasma frequency is 3.43 eV at 3° from a, 3.23 along b and 2.15 at 3° from the normal to the ab plane, with a root mean square of 2.99. On their own k-mesh, these sums have 0.34 states per eV and atom at the Fermi level.", "The resistivity times λ is 17.9 × 10⁻¹⁶ Ω m² at 3° from a, 19.8 along b and 40.4 at 3° from the normal to the ab plane, with a harmonic mean of 22.9."]}, "run_times": {"this_property": ["r²SCAN single point with band energies, 8 runs (24 atoms, 144 k-points): from 44 s (bands at 320 k-points) to 4.3 min (bands at 607 k-points) on 16 vCPUs, summing to 18 min.", "BoltzTraP2, band interpolation and Boltzmann transport, 4 runs (24 atoms, 8 bands): from 3 s (61 irreducible k-points) to 9 s (1,214 irreducible k-points) on 4 vCPUs (AMD EPYC), summing to 20 s.", "Together these used 5.0 vCPU-hours."]}}